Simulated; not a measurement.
{"formula": "SrInAlS4", "space_group": "Cmcm", "property": "electric field gradients and quadrupole couplings", "method": {"name": "r²SCAN+rVV10", "program": "dft", "known_error": "In our tests on 74 crystals, 83 quadrupole couplings of various elements lay typically 10% from the measured ones, and within 25% four times in five, though small ones can be far off."}, "notes": ["The gradients are for atoms at rest. Vzz is the tensor's principal value of largest size. A coupling is the size of eQVzz/h, for the isotope's tabulated quadrupole moment Q (Stone, IAEA, INDC(NDS)-0833, 2021). A site's number counts its element's sites in the structure's order.", "Spin–orbit coupling is left out, which can move the gradients at and beside In. In our tests it moved some heavy elements' by next to nothing, and Bi's in Bi₂Se₃ by over half.", "The remaining notes are on the crystal's structure and ground state.", "The gap in r²SCAN+rVV10 is typically 20 to 30% too narrow, by our tests."], "caution": "Some of these results are doubtful; see the notes after them.", "structure": {"cell": {"a": 7.829, "b": 11.825, "c": 7.798}, "sites": [["Sr", "4a", 0, 0, 0], ["In", "4c", 0, 0.3578, 0.25], ["Al", "4c", 0, 0.6383, 0.25], ["S", "8f", 0, 0.2486, 0.518], ["S", "8g", 0.2196, 0.5122, 0.25]], "relaxed_in": "r²SCAN+rVV10", "starting_structure": "a calculated one from the Alexandria database"}, "values": {"sites": {"Sr": {"Vzz_1e21_V_per_m2": 4.29, "asymmetry": 1.0, "isotope": "87Sr", "quadrupole_coupling_size_MHz": 31.7, "highest_NQR_line_MHz": 4.83}, "In": {"Vzz_1e21_V_per_m2": 7.39, "asymmetry": 0.67, "isotope": "115In", "quadrupole_coupling_size_MHz": 138, "highest_NQR_line_MHz": 22.1}, "Al": {"Vzz_1e21_V_per_m2": 0.8, "asymmetry": 0.28, "Vzz_axis": "along a", "isotope": "27Al", "quadrupole_coupling_size_MHz": 2.83, "highest_NQR_line_MHz": 0.837}, "S1": {"Vzz_1e21_V_per_m2": 11.5, "asymmetry": 0.95, "isotope": "33S", "quadrupole_coupling_size_MHz": 19.3, "highest_NQR_line_MHz": 11.0}, "S2": {"Vzz_1e21_V_per_m2": -8.97, "asymmetry": 0.53, "isotope": "33S", "quadrupole_coupling_size_MHz": 15.1, "highest_NQR_line_MHz": 7.87}}}, "ground_state": {"method": "r²SCAN+rVV10", "program": "dft", "energy_above_hull_meV_per_atom": 97, "magnetic_order": "none"}, "notes_on_the_results": {"notes": ["By Löwdin's projections, Al's p orbital along the axis of Vzz holds 0.52 electrons, and the two across it 0.52 each on average. These counts move charge from anions to cations, so they compare only between sites with like neighbours, and to about 0.03 electron. In our tests an imbalance of under 0.2 electron followed the gradient poorly.", "Where the asymmetry is near 1, Vzz's sign and axis say little."]}, "run_times": {"this_property": ["r²SCAN+rVV10 single point with electric field gradients (14 atoms, 128 k-points): 8 s on 16 vCPUs (AMD EPYC).", "r²SCAN+rVV10 single point (14 atoms, 128 k-points): 10 s on 16 vCPUs (AMD EPYC).", "Together these used 4.8 vCPU-minutes."]}}